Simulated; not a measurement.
{"formula": "OsTe2Cl12", "space_group": "P-1", "property": "magnetic ordering temperature, exchange couplings and magnons", "method": {"name": "r²SCAN+rVV10 fit to collinear orders' energies, with a classical Monte Carlo", "program": "The DFT code and UppASD 6.0.2", "known_error": "On insulators in our tests, it came within a quarter of the measured ordering temperature for 8 of 17, and was mostly too high."}, "notes": ["These values belong to the calculated collinear order, which may well not be the real one, and another order would have others.", "The couplings are from the energies of collinear orders, with the relaxed crystal held. 14 runs were made, in cells of up to 30 atoms. The k-meshes have 24 to 36 points.", "The Curie–Weiss temperature is much rougher than an ordering temperature, and can have the wrong sign where couplings compete.", "A coupling's neighbours are the number of such pairs that an atom of its first site has, on average.", "With the same couplings, quantum spins S would have mean-field and Curie–Weiss temperatures (S + 1)/S times as large as these classical ones.", "The values leave out spin–orbit coupling.", "The remaining notes are on the crystal's structure and ground state.", "Without a U, the gap in r²SCAN+rVV10 of a compound with moments on an open d shell can be several times too narrow.", "The magnetic orders were compared without spin–orbit coupling, which is strong on Os, and can change which is lowest.", "r²SCAN+rVV10 can choose the wrong magnetic order, or give one to a crystal that really has none."], "caution": "Some of these results are doubtful; see the notes after them.", "values": {"neel_temperature_K": null, "mean_field_temperature_K": 9.3, "curie_weiss_temperature_K": 1.1, "model_keeps_the_order": true, "magnon_bandwidth_meV": 3.7, "fastest_magnon_speed_km_per_s": 1.7, "mean_spins_with_what_they_induce_μB": {"Os": 2.0}, "chief_couplings": [{"pair": "Os–Os", "distance_Å": 6.46, "neighbours": 2, "spins": "opposed", "J_meV": 0.37}, {"pair": "Os–Os", "distance_Å": 6.93, "neighbours": 2, "spins": "parallel", "J_meV": 0.67}, {"pair": "Os–Os", "distance_Å": 7.15, "neighbours": 2, "spins": "opposed", "J_meV": -0.9}]}, "structure": {"cell": {"a": 6.461, "b": 6.927, "c": 10.538, "alpha": 70.94, "beta": 76.24, "gamma": 64.45}, "sites": [["Os", "1a", 0, 0, 0], ["Te", "2i", 0.249, 0.2559, 0.2474], ["Cl", "2i", -0.0045, 0.0219, 0.2169], ["Cl", "2i", 0.0343, 0.6947, 0.5687], ["Cl", "2i", 0.0813, 0.3194, 0.9041], ["Cl", "2i", 0.3926, 0.7903, 0.9935], ["Cl", "2i", 0.4323, 0.436, 0.308], ["Cl", "2i", 0.4863, 0.9032, 0.3591]], "relaxed_in": "r²SCAN+rVV10", "starting_structure": "a calculated one from the Materials Project"}, "ground_state": {"method": "r²SCAN+rVV10", "program": "dft", "energy_above_hull_meV_per_atom": 2, "magnetic_order": "antiferromagnetic", "kind_of_order_is_decided_in_this_method": false}, "notes_on_the_results": {"notes": ["They are fitted to E = −Σ J e·e over pairs of unit vectors, so a positive J favours parallel spins. There are 4 couplings, out to 10.5 Å, which take in those of longer bonds. Of the couplings, 1 is too small to tell from none, and taken as none. The fit misses the energies by 0.01 meV per spin, where those energies span 3.2 meV per spin.", "All of one atom's couplings add up to: Os +2.40 meV. In such a sum each counts as positive where it favours this order. In the model, parallel spins lie 1.1 meV per spin above this order, with the structure held.", "In the model this order is stable against every small turn, so no spiral, canting or other order lies lower.", "In a classical Monte Carlo (UppASD) it orders at 2.2 K, against 9.3 K in mean field. In two directions or three the order has next to no stiffness against a slow twist, since its couplings are weak there, or cancel. The Monte Carlo's figure then rests on what little holds the order together, and on the shape of the sample that was simulated, so it isn't given as a value. Whether and where the real crystal orders would also depend on quantum fluctuations and on the anisotropy, which is left out.", "The magnons are from linear spin-wave theory without anisotropy. The long waves' speed in the slowest direction couldn't be settled.", "The remaining notes are on the crystal's structure and ground state.", "Learned potentials relaxed some other structures of this formula and put them higher, and DFT didn't calculate them, so one may still be lower.", "The magnetic order is undecided, since the lowest states are too close to rank with confidence.", "The gap depends on the order: in r²SCAN+rVV10 and on the same k-points, another state, with a net moment of 2.0 μB per formula unit, has a gap that is 0.13 eV narrower.", "The ground state's band edges weren't searched for again with spin–orbit coupling, so its gap with that may be too wide."]}, "run_times": {"this_property": ["r²SCAN+rVV10 single point, 14 runs (30 atoms, spin-polarised): from 17 s (24 k-points) to 30 s (30 k-points) on 16 vCPUs (AMD EPYC), summing to 5.5 min.", "UppASD, classical Heisenberg Monte Carlo temperature scan with the model's ground state and spin waves (2 spins and 6 couplings per cell, supercells of some thousands of spins): 34 s on 16 vCPUs (AMD EPYC).", "Together these used 96 vCPU-minutes."]}}